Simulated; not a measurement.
{"formula": "SrMg2Au", "space_group": "Cmcm", "property": "surface energy and work function", "of": {"face": "(1 0 0)", "termination": "SrMg2Au, with SrMg2Au at 2.21 Å beneath it as cut"}, "method": {"name": "r²SCAN on a slab", "program": "dft", "known_error": "In our r²SCAN tests, work functions were 0.2 eV too low on average and up to 0.7 (37 faces of 16 crystals), and five elements' mean surface energies within 21% of measurement; compounds' are untested."}, "notes": ["The surface stress is rough: in our test on one face of a metal, it went from 0.8 to 1.9 N/m with the mesh and the thickness.", "The cut breaks 16.9 Sr–Mg (3.63 to 3.67 Å), 8.5 Mg–Au (2.83 Å), 4.2 Mg–Mg (3.10 Å) and 4.2 Sr–Au (3.31 Å) bonds per nm², for the two new faces together.", "The slab is bare and stoichiometric. A learned potential (PET-OMat) chose its cut and starting positions, from which r²SCAN relaxed it. A reconstruction may have been missed, and no other thickness was tried.", "The values leave out spin–orbit coupling."], "structure": {"cell": {"a": 4.43, "b": 11.314, "c": 8.362}, "sites": [["Sr", "4c", 0, 0.0523, 0.25], ["Mg", "8f", 0, 0.3355, 0.0589], ["Au", "4c", 0, 0.7701, 0.25]], "relaxed_in": "r²SCAN", "starting_structure": "a calculated one from the Materials Cloud three-dimensional crystals database, as copied in the data set Massive Atomic Diversity", "slab": {"atoms": 40, "thickness_A": 11.1, "surface_cell": {"a": 8.36, "b": 11.31, "gamma": 90.0}}}, "values": {"surface_energy_J_per_m2": 0.79, "work_function_eV": 3.13, "tensile_surface_stress_averaged_over_directions_N_per_m": 0.6, "outer_atoms_move_out_from_slab_middle_A": {"Sr": -0.02, "Au": -0.24, "Mg": -0.07}}, "ground_state": {"method": "r²SCAN", "program": "dft", "energy_above_hull_meV_per_atom": 0, "magnetic_order": "none"}, "run_times": {"this_property": ["The learned potential PET-OMat, first guess at the structure, which DFT may not use (8 atoms): 8 s on 4 vCPUs (Intel Xeon).", "The learned potential PET-OMat, screening and relaxations of candidate slabs, 3 runs (at most 112 atoms): from 24 s (1 face) to 3.0 min (13 faces) on 16 vCPUs, summing to 3.9 min.", "r²SCAN relaxation in a fixed cell, 3 runs (cell with vacuum): from 21 s (16 atoms, 81 k-points, 3 steps) to 65 s (40 atoms, 20 k-points, 4 steps) on 16 vCPUs (AMD EPYC), summing to 1.9 min.", "r²SCAN single point, 6 runs: from 13 s (8 atoms, 1,050 k-points) to 55 s (40 atoms, 35 k-points, cell with vacuum) on 16 vCPUs (AMD EPYC), summing to 2.7 min.", "Together these used 2.3 vCPU-hours.", "These runs were for 3 cuts of its faces together."]}}